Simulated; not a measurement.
{"formula": "Cs3Sb2I9", "space_group": "P-3m1", "property": "relaxed structure and ground state", "method": {"name": "r²SCAN+D3", "program": "dft", "in_general": "The crystal is relaxed with density functional theory in a plane-wave PAW code, using r²SCAN+D3, with spin. That is r²SCAN, a meta-GGA functional, with the D3(BJ) correction for dispersion forces. DFT starts from a learned potential's guess (PET-MAD or PET-OMat) where that lies near the starting structure, and from the starting structure too where the guess goes far. A few collinear magnetic orders are tried wherever a moment survives, and the relaxation keeps the starting symmetry unless such an order lowers it. All this is at 0 K, for perfectly ordered crystals, without zero-point energy, spin–orbit coupling or a Hubbard U. D3 adds an attraction between pairs of atoms, whose strength goes by their elements and their numbers of neighbours. It is used with Becke–Johnson damping and without its three-body term. D4 has one, but its pair terms differ too, since they depend on charges and have other fitted numbers. In the binding between layers, chains or molecules, that difference outweighed the triples in about half of 38 crystals that we compared. For some elements the pairs' strength can change abruptly with the number of neighbours, which put steps of up to 75 meV per atom in the energies of their measured crystals as we scaled the cells. Such steps turned up with Cr, Mn, Fe, Co, Ni, Ge, Mo, Tc, Ru, Pd, In, Sn, W, Re, Tl and Pb, though seldom with some of them.", "caveats": ["Spin–orbit coupling, which is left out, may narrow this gap. In our tests on 207 iodides, pooled over methods from PBE and r²SCAN to hybrids and G₀W₀, it took 0.2 eV off the gap in the median, and up to 0.5."]}, "values": {"volume_Å3_per_atom": 45.82, "density_g_per_cm3": 4.62, "formation_energy_eV_per_atom": -1.032, "band_gap_eV": 1.58, "least_direct_gap_eV": 1.61, "magnetic_order": "none"}, "structure": {"cell": {"a": 8.436, "c": 10.409}, "sites": [["Cs", "1a", 0, 0, 0], ["Cs", "2d", "1/3", "2/3", 0.3287], ["Sb", "2d", "1/3", "2/3", 0.8111], ["I", "3e", 0.5, 0, 0], ["I", "6i", 0.1665, 0.8335, 0.6622]], "relaxed_in": "r²SCAN+D3", "starting_structure": "a measured one from the Crystallography Open Database", "before_relaxation": {"space_group": "P-3m1", "cell": {"a": 8.435, "c": 10.39}, "sites": [["Cs", "1a", 0, 0, 0], ["Cs", "2d", "1/3", "2/3", 0.3257], ["Sb", "2d", "1/3", "2/3", 0.8096], ["I", "3e", 0.5, 0, 0], ["I", "6i", 0.1677, 0.8323, 0.6608]]}}, "measured": ["Measured at an unlisted temperature: a = 8.435 Å and c = 10.390 Å (Zhurnal Strukturnoi Khimii 40, 705, 1999; COD 1520793). The relaxed volume is 0.2% larger. In the measured cell, the relaxed fractional coordinates put every atom within 0.04 Å of its measured place."], "notes_on_the_results": {"notes": ["Relaxed Cs₃Sb₂I₉: space group P-3m1, 14 atoms in the primitive cell, 45.82 Å³ per atom, 4.62 g/cm³", "Neighbours: Cs1 has 12 I (6 at 4.22 and 6 at 4.28 Å) [CsI₁₂ cuboctahedron]. Cs2 has 12 I (3 at 4.20, 6 at 4.22 and 3 at 4.24 Å) [CsI₁₂ cuboctahedron]. Sb has 6 I (3 at 2.89 and 3 at 3.13 Å) [SbI₆ octahedron, angles 85 to 94°]. I1 has 2 Sb at 3.13 Å (180° apart) and 4 Cs (2 at 4.20 and 2 at 4.22 Å). I2 has 1 Sb at 2.89 Å and 4 Cs (2 at 4.22, 1 at 4.24 and 1 at 4.28 Å).", "Formation energy: −1.032 eV per atom, from bcc Cs (space group Im-3m), rhombohedral Sb (space group R-3m) and solid I₂ (space group Cmce).", "Magnetism: no moments survive from a start with parallel spins.", "Band gap (r²SCAN+D3): 1.58 eV, indirect, from a point near k = (0.13, 0.07, 0) to Γ. At their nearest, the two edges' k-points lie 0.15 Å⁻¹ apart. The least direct gap is 1.61 eV, at Γ. Spin–orbit coupling, which is left out, may narrow this gap. In our tests on 207 iodides, pooled over methods from PBE and r²SCAN to hybrids and G₀W₀, it took 0.2 eV off the gap in the median, and up to 0.5. Here k is in the reciprocal axes of the conventional cell."]}, "run_times": {"this_calculation": ["r²SCAN+D3 single point (14 atoms, 18 k-points, spin-polarised): 1.7 min on 4 vCPUs (Intel Xeon).", "r²SCAN+D3 relaxation (14 atoms, 18 k-points, 6 steps): 25 s on 4 vCPUs (AMD EPYC).", "r²SCAN+D3 relaxation (14 atoms, 100 k-points, 2 steps): 8 s on 16 vCPUs (AMD EPYC).", "r²SCAN+D3 single point with band energies, 2 runs (14 atoms, 18 k-points): 10 s (bands at 35 k-points) and 13 s (bands at 23 k-points) on 16 vCPUs (Intel Xeon).", "s-dftd3, D3 dispersion energies at several volumes (14 atoms): 1 s on 4 vCPUs (AMD EPYC).", "Together these used 17 vCPU-minutes."]}}